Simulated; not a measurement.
{"formula": "Ca2FeIrO6", "space_group": "C2/m", "property": "magnetic ground state among collinear orders", "method": {"name": "r²SCAN+U (U = 2.5 eV on Fe)", "program": "dft", "known_error": "On oxides and halides with a U in our tests, it told rightly whether a magnet has a net moment or is an antiferromagnet in 158 of 184, missed measured ordered moments by 0.3 μB on average, and gave an order to 10 of 11 that really have none. Its competing phases and elements may have used any of our builds. Put on one zero, their energies agreed within 0.13 meV per atom in nine of ten, but about one magnetic run in fifty ended in another state."}, "notes": ["The moments are spins alone, and a site's is that within a sphere whose radius is about 0.4 of its atom's shortest bond. That holds only a third to three quarters of a 4d or 5d ion's spin.", "A label such as O1 counts that element's sites, in the structure's order.", "The values with spin–orbit coupling rest on a further run, with no atom moved and the spins started along c. All the others leave it out.", "The magnetic orders were compared without spin–orbit coupling, which is strong on Ir, and can change which is lowest."], "caution": "Some of these results are doubtful; see the notes after them.", "values": {"magnetic_order": "ferromagnetic", "kind_of_order_is_decided_in_this_method": true, "net_moment_μB_per_formula_unit": 7.0, "magnetisation_T": 0.71, "site_moments_μB": {"Fe": 3.94, "Ir": 0.92, "O1": 0.24, "O2": 0.22}, "spin_polarisation_at_fermi_level_percent": -100, "whole_band_gap_of_the_insulating_spin_eV": 3.09, "with_spin_orbit": {"sizes_of_spin_moments_μB": {"Fe": 3.95, "Ir": 0.81, "O": 0.21}, "net_spin_moment_μB_per_formula_unit": 6.74}, "without_it_on_the_same_k_points": {"sizes_of_spin_moments_μB": {"Fe": 3.94, "Ir": 0.92, "O": 0.23}, "net_spin_moment_μB_per_formula_unit": 7.0}, "list_of_orders": [{"order": "parallel spins", "energy_meV_per_magnetic_atom": 0}, {"order": "spins opposed in none of the Fe–Ir pairs at 3.83 Å, half at 3.87 Å and 1/3 of the Fe–Fe pairs at 5.44 Å", "energy_meV_per_magnetic_atom": 13.9}, {"order": "spins opposed in half of the Fe–Ir pairs at 3.83 Å, half at 3.87 Å and none of the Fe–Fe pairs at 5.44 Å", "energy_meV_per_magnetic_atom": 14.9}, {"order": "Fe opposed to Ir (spins opposed in all of the Fe–Ir pairs at 3.83 Å, all at 3.87 Å and none of the Fe–Fe pairs at 5.44 Å) (0.7 μB on Ir)", "energy_meV_per_magnetic_atom": 38}]}, "structure": {"cell": {"a": 9.413, "b": 5.453, "c": 5.492, "beta": 125.47}, "sites": [["Ca", "4i", 0.2496, 0, 0.7341], ["Fe", "2a", 0, 0, 0], ["Ir", "2d", 0, 0.5, 0.5], ["O", "4i", 0.2539, 0, 0.1597], ["O", "8j", 0.052, 0.2516, 0.3051]], "relaxed_in": "r²SCAN+U (U = 2.5 eV on Fe)", "starting_structure": "a calculated one from the Alexandria database"}, "ground_state": {"method": "r²SCAN+U", "program": "dft", "energy_above_hull_meV_per_atom": 25}, "notes_on_the_results": {"notes": ["By their coarse meshes of k-points, the list's energies can be several meV off.", "The polarisation is averaged over about 0.1 eV, and is negative since it favours the minority spin.", "Another structure of this formula, one from the Materials Project in space group P2_1/c, lies 21 meV per atom below the crystal.", "The pairs that O bridges at over 140° are Fe–O–Ir at 3.83 Å (150°) and 3.87 Å (157°).", "This is the lowest state found from 11 collinear starts. The list's distances and energies, per Fe or Ir atom, are from rougher runs with fewer k-points, on the structure relaxed from parallel spins. With the two compared states relaxed and with the full k-points, the best other state (spins opposed in half of the Fe–Ir pairs at 3.83 Å, half at 3.87 Å and none of Fe–Fe at 5.44 Å) lies 10.8 meV per Fe or Ir atom higher. The list leaves out further states, from +16.1 up.", "The electrons with a U may settle in several states, and this is the lowest that a search found in this cell.", "It is a half-metal, with its gap in the majority spin.", "The crystal comes out as a metal with its U, which suits insulators: a U favours moments, and an order of charges or orbitals that would open a gap can be missed."]}}